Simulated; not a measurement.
{"formula": "Mg2SnO4", "space_group": "Imma", "property": "infrared spectrum", "method": {"name": "r²SCAN, from the harmonic vibrations at Γ and the Born charges", "program": "dft", "known_error": "In our tests of r²SCAN on 200 measured infrared and Raman lines of 41 crystals, half of the frequencies were within 1.6% and nine in ten within 7%, soft ones worst, but no intensity was compared with a measurement."}, "notes": ["By symmetry, the optical modes are 5Ag + 2B1g + 4B2g + 4B3g, seen in Raman spectra alone; 8B1u + 6B2u + 6B3u, seen in infrared spectra alone; and 4Au, seen in neither.", "Only a few kinds of bond are examined in naming a mode's motion, so it may also stretch others.", "The lines are at their harmonic, transverse frequencies. Stability away from Γ wasn't calculated. Intensities are areas, averaged over directions and for a mole of the formula as it's written. A relative one has the largest as 100, and is null where symmetry forbids the line. Brackets give the direction of the field that is absorbed. Only the main shares of the kinetic energy are given.", "The values leave out spin–orbit coupling.", "The remaining notes are on the crystal's structure and ground state.", "The gap in r²SCAN is typically 20 to 30% too narrow, by our tests."], "caution": "The crystal's structure or ground state is in some doubt; see the notes after the results.", "structure": {"cell": {"a": 6.046, "b": 6.216, "c": 8.596}, "sites": [["Mg", "4c", 0.25, 0.25, 0.25], ["Mg", "4e", 0, 0.25, 0.6371], ["Sn", "4a", 0, 0, 0], ["O", "8h", 0, 0.0181, 0.2357], ["O", "8i", 0.2334, 0.25, 0.0037]], "relaxed_in": "r²SCAN", "starting_structure": "a calculated one from the Materials Project"}, "values": {"infrared_active_lines": 20, "strongest_line_cm-1": 425, "its_intensity_km_per_mol": 1028, "total_intensity_km_per_mol": 4088, "highest_polar_longitudinal_frequency_cm-1": 724, "lines": [{"frequency_cm-1": 123, "symmetry": "Au", "relative_intensity": null, "raman_active": false, "kinetic_energy": "Sn 85%"}, {"frequency_cm-1": 130, "symmetry": "B2u (∥ b)", "relative_intensity": 0, "raman_active": false, "kinetic_energy": "Sn 76%"}, {"frequency_cm-1": 166, "symmetry": "B3u (∥ a)", "relative_intensity": 0, "raman_active": false, "kinetic_energy": "Mg 61%, O 20%, Sn 19%"}, {"frequency_cm-1": 208, "symmetry": "B2u (∥ b)", "relative_intensity": 1, "raman_active": false, "kinetic_energy": "Mg 42%, Sn 40%, O 18%"}, {"frequency_cm-1": 224, "symmetry": "B1u (∥ c)", "relative_intensity": 1, "raman_active": false, "kinetic_energy": "Sn 56%, Mg 30%"}, {"frequency_cm-1": 254, "symmetry": "B3g", "relative_intensity": null, "raman_active": true, "kinetic_energy": "Mg 58%, O 42%"}, {"frequency_cm-1": 260, "symmetry": "Ag", "relative_intensity": null, "raman_active": true, "kinetic_energy": "O 50%, Mg 50%"}, {"frequency_cm-1": 267, "symmetry": "B3u (∥ a)", "relative_intensity": 13, "raman_active": false, "kinetic_energy": "Mg 71%, O 29%"}, {"frequency_cm-1": 272, "symmetry": "B2g", "relative_intensity": null, "raman_active": true, "kinetic_energy": "O 62%, Mg 38%"}, {"frequency_cm-1": 276, "symmetry": "B1u (∥ c)", "relative_intensity": 0, "raman_active": false, "kinetic_energy": "Mg 61%, Sn 33%"}, {"frequency_cm-1": 295, "symmetry": "Au", "relative_intensity": null, "raman_active": false, "kinetic_energy": "Mg 80%"}, {"frequency_cm-1": 299, "symmetry": "B1g", "relative_intensity": null, "raman_active": true, "kinetic_energy": "O 100%", "motion": "stretches Mg–O"}, {"frequency_cm-1": 341, "symmetry": "B2g", "relative_intensity": null, "raman_active": true, "kinetic_energy": "O 57%, Mg 43%"}, {"frequency_cm-1": 374, "symmetry": "B3u (∥ a)", "relative_intensity": 10, "raman_active": false, "kinetic_energy": "O 69%, Mg 30%", "motion": "stretches Mg–O"}, {"frequency_cm-1": 389, "symmetry": "Ag", "relative_intensity": null, "raman_active": true, "kinetic_energy": "O 64%, Mg 36%"}, {"frequency_cm-1": 395, "symmetry": "B1u (∥ c)", "relative_intensity": 32, "raman_active": false, "kinetic_energy": "Mg 59%, Sn 24%, O 17%"}, {"frequency_cm-1": 397, "symmetry": "Au", "relative_intensity": null, "raman_active": false, "kinetic_energy": "O 85%", "motion": "stretches Mg–O"}, {"frequency_cm-1": 398, "symmetry": "B3u (∥ a)", "relative_intensity": 55, "raman_active": false, "kinetic_energy": "Mg 65%, O 35%", "motion": "stretches Mg–O"}, {"frequency_cm-1": 399, "symmetry": "B3g", "relative_intensity": null, "raman_active": true, "kinetic_energy": "O 90%", "motion": "stretches Sn–O"}, {"frequency_cm-1": 403, "symmetry": "B1g", "relative_intensity": null, "raman_active": true, "kinetic_energy": "O 100%", "motion": "stretches Sn–O"}, {"frequency_cm-1": 405, "symmetry": "B3u (∥ a)", "relative_intensity": 0, "raman_active": false, "kinetic_energy": "Mg 44%, O 37%, Sn 19%"}, {"frequency_cm-1": 406, "symmetry": "B1u (∥ c)", "relative_intensity": 47, "raman_active": false, "kinetic_energy": "O 56%, Mg 37%", "motion": "stretches Mg–O"}, {"frequency_cm-1": 415, "symmetry": "B2u (∥ b)", "relative_intensity": 38, "raman_active": false, "kinetic_energy": "Mg 74%, O 23%", "motion": "stretches Mg–O"}, {"frequency_cm-1": 425, "symmetry": "B2u (∥ b)", "relative_intensity": 100, "raman_active": false, "kinetic_energy": "O 55%, Mg 32%", "motion": "stretches Sn–O"}, {"frequency_cm-1": 470, "symmetry": "B1u (∥ c)", "relative_intensity": 1, "raman_active": false, "kinetic_energy": "Mg 79%, Sn 15%"}, {"frequency_cm-1": 471, "symmetry": "B2u (∥ b)", "relative_intensity": 0, "raman_active": false, "kinetic_energy": "O 80%"}, {"frequency_cm-1": 475, "symmetry": "B2g", "relative_intensity": null, "raman_active": true, "kinetic_energy": "O 86%", "motion": "stretches Mg–O"}, {"frequency_cm-1": 486, "symmetry": "B3g", "relative_intensity": null, "raman_active": true, "kinetic_energy": "O 70%, Mg 30%", "motion": "stretches Mg–O"}, {"frequency_cm-1": 500, "symmetry": "B1u (∥ c)", "relative_intensity": 3, "raman_active": false, "kinetic_energy": "O 87%", "motion": "stretches Mg–O"}, {"frequency_cm-1": 512, "symmetry": "Ag", "relative_intensity": null, "raman_active": true, "kinetic_energy": "O 87%", "motion": "stretches Mg–O and Sn–O"}, {"frequency_cm-1": 520, "symmetry": "Au", "relative_intensity": null, "raman_active": false, "kinetic_energy": "O 98%", "motion": "stretches Sn–O"}, {"frequency_cm-1": 527, "symmetry": "B2g", "relative_intensity": null, "raman_active": true, "kinetic_energy": "O 95%", "motion": "stretches Mg–O"}, {"frequency_cm-1": 538, "symmetry": "B3u (∥ a)", "relative_intensity": 43, "raman_active": false, "kinetic_energy": "O 83%", "motion": "stretches Mg–O and Sn–O"}, {"frequency_cm-1": 545, "symmetry": "Ag", "relative_intensity": null, "raman_active": true, "kinetic_energy": "O 99%", "motion": "stretches Mg–O"}, {"frequency_cm-1": 579, "symmetry": "B1u (∥ c)", "relative_intensity": 34, "raman_active": false, "kinetic_energy": "O 89%", "motion": "stretches Sn–O"}, {"frequency_cm-1": 591, "symmetry": "B2u (∥ b)", "relative_intensity": 6, "raman_active": false, "kinetic_energy": "O 84%", "motion": "stretches Sn–O and Mg–O"}, {"frequency_cm-1": 622, "symmetry": "B3g", "relative_intensity": null, "raman_active": true, "kinetic_energy": "O 99%", "motion": "stretches Sn–O"}, {"frequency_cm-1": 630, "symmetry": "B1u (∥ c)", "relative_intensity": 12, "raman_active": false, "kinetic_energy": "O 97%", "motion": "stretches Sn–O and Mg–O"}, {"frequency_cm-1": 656, "symmetry": "Ag", "relative_intensity": null, "raman_active": true, "kinetic_energy": "O 100%", "motion": "stretches Sn–O and Mg–O"}]}, "ground_state": {"method": "r²SCAN", "program": "dft", "energy_above_hull_meV_per_atom": 10, "magnetic_order": "none"}, "notes_on_the_results": {"notes": ["The Born charges, as means over directions and each element's atoms, are 2.03 for Mg, 3.61 for Sn and −1.92 for O. A line's dipole needn't follow from the mean Born charges, since their principal values run from 1.45 to 2.50 for Mg and from 2.90 to 4.45 for Sn.", "The remaining notes are on the crystal's structure and ground state.", "The crystal lies 10 meV per atom above another structure of this formula, one from Alexandria in space group P4_122."]}, "run_times": {"this_property": ["r²SCAN DFPT Γ-point phonons, permittivity and Born charges with their ground state (14 atoms, 4×4×4 k-mesh, further k-points of its own for the field's response): 23 s on 16 vCPUs (AMD EPYC)."]}}